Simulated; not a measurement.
{"formula": "Y2ZrNi2", "space_group": "Immm", "property": "relaxed structure and formation energy", "method": {"name": "r²SCAN", "program": "dft", "known_error": "On alloys and other crystals with few anions or none in our tests, it missed measured formation enthalpies by 0.05 eV per atom and volumes by 1.5% on average. Its competing phases and elements may have used any of our builds. Put on one zero, their energies agreed within 0.13 meV per atom in nine of ten, but about one magnetic run in fifty ended in another state."}, "notes": ["A learned potential took the relaxation's first steps, and DFT finished it. No distortion of lower symmetry was looked for, except any that an order of spins or orbitals brings, so the crystal may be unstable against one.", "In our tests the cohesive energies of 22 transition metals missed by 0.4 eV per atom on average, and a compound carries its elements' errors in proportion.", "The states at the Fermi level are averaged over about 0.1 eV.", "The formation energy is relative to hcp Y (ferromagnetic in r²SCAN, unlike the real metal; the moments lower that metal by about 40 meV per Y atom), ω-Zr (lower in r²SCAN than its usual form) and ferromagnetic fcc Ni."], "structure": {"cell": {"a": 3.643, "b": 6.058, "c": 9.533}, "sites": [["Y", "4i", 0, 0, 0.3021], ["Zr", "2b", 0, 0.5, 0.5], ["Ni", "4g", 0, 0.2947, 0]], "relaxed_in": "r²SCAN", "before_relaxation": {"source": "a calculated one from the Alexandria database", "space_group": "Immm", "cell": {"a": 3.739, "b": 6.064, "c": 9.348}, "sites": [["Y", "4i", 0, 0, 0.3], ["Zr", "2b", 0, 0.5, 0.5], ["Ni", "4g", 0, 0.2938, 0]]}}, "values": {"formation_energy_eV_per_atom": -0.285, "cohesive_energy_eV_per_atom": 4.93, "band_gap_eV": 0.0, "states_at_fermi_level_per_eV_per_atom": 0.94, "unenhanced_sommerfeld_coefficient_mJ_per_K2_per_mol_of_atoms": 2.2, "density_g_per_cm3": 6.1, "volume_Å3_per_atom": 21.04, "magnetic_order": "antiferromagnetic", "kind_of_order_is_decided_in_this_method": true, "net_moment_μB_per_formula_unit": 0.0, "dimensions_of_bonding": 3, "is_polar": false, "nearest_neighbours_Å": {"Ni–Ni": 2.49, "Zr–Ni": 2.55, "Y–Ni": 2.9}, "neighbours": {"Y": "6 Ni (4 at 2.90 and 2 at 3.39 Å), 4 Zr (2 at 3.41 and 2 at 3.57 Å) and 7 Y (2 at 3.64, 4 at 3.67 and 1 at 3.77 Å)", "Zr": "4 Ni at 2.55 Å and 8 Y (4 at 3.41 and 4 at 3.57 Å)", "Ni": "1 Ni at 2.49 Å, 2 Zr at 2.55 Å and 6 Y (4 at 2.90 and 2 at 3.39 Å)"}, "shortest_distances_of_other_pairs_Å": {"Zr–Zr": 3.64}, "energy_above_hull_meV_per_atom": null}, "notes_on_the_results": {"notes": ["The energy above the hull has no value, since the competing phases weren't searched for spins that no one atom holds, which could lower them too. Nor were the elements, so the formation energy may be too low. The crystal's state without spin lies at least 63 meV per atom above the hull, by our list of measured and predicted phases in the same method, and perhaps much more.", "The spin density's absolute value adds up to 1.13 μB per formula unit, and the moments within atomic spheres, without their signs, to 0.24. Before it's relaxed, this state lies 7.4 meV per atom below the one without spin. DFT often gives a metal weak moments that the real one lacks, so this one's may not be real."]}, "run_times": {"relaxation_and_ground_state": ["The learned potential PET-OMat, first guess at the structure, which DFT may not use (5 atoms): 6 s on 4 vCPUs (AMD EPYC).", "r²SCAN single point, 11 runs: from 9 s (5 atoms, 288 k-points, light settings) to 36 s (5 atoms, 288 k-points, spin-polarised, light settings) on 4 vCPUs (AMD EPYC), summing to 3.1 min.", "r²SCAN relaxation (5 atoms, 360 k-points, 5 steps): 18 s on 4 vCPUs (AMD EPYC).", "r²SCAN single point, 18 runs: from 5 s (5 atoms, 192 k-points, light settings) to 5.1 min (5 atoms, 2,160 k-points, spin-polarised) on 4 vCPUs (Intel Xeon), summing to 17 min.", "r²SCAN relaxation (10 atoms, 192 k-points, spin-polarised, 5 steps): 79 s on 4 vCPUs (Intel Xeon).", "r²SCAN single point with band energies (10 atoms, 432 k-points, bands at 197 k-points, spin-polarised): 2.0 min on 4 vCPUs (Intel Xeon).", "Together these used 93 vCPU-minutes."]}}